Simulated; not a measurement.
{"series": "Core levels of the products of the adsorption of aldehydes and ketones on Si(100)-(2×1), with one OH and one H on each dimer, and every OH on the same side of the row", "what_changes": "the groups on the carbonyl", "about": "These values are gathered from the members' own records, and the series may have further members that aren't given here. A pair of members is compared in the methods that have both. The methods disagree on it if two put it in opposite orders, each by more than any stated margin, and it's otherwise too close to tell if one is within that margin. Signs are counted likewise. A percentage is null where the mean size is within the margin. Agreement between methods doesn't show that they're right.", "quantities": [{"quantity": "O 1s binding energy from the clean face's vacuum level, in eV", "methods_and_checks": ["Plane-wave PAW DFT in VASP 6.6.1, as the difference of total energies with and without a core hole, corrected on a surface for the hole's periodic images. Each functional takes the same structure, which r²SCAN+rVV10 in our DFT code relaxed, mostly from a learned potential's proposal. Each element's binding energies are tied to one measured line, so the functionals' agreement on their size shows little, and it's their changes between members that test them. The runs have a frozen core, and on our test molecules r²SCAN's 2p shifts of Al, Si, P and S were on average 6 to 7% larger than all-electron PySCF's, by up to 0.6 eV, and some metals' were off by as large a share or more. A small shift whose initial- and final-state parts nearly cancel can be off by a larger one. A member with unlike atoms of an element gives the sort that its note names. Unless the quantity names an element, that atom can be of another element from one member to the next, as the one that binds comes first. Outside metals each face has its own zero, its vacuum level, so a change of binding energy between faces includes that of their potentials, and spectra wouldn't show it as it stands. Members can differ in their site and coverage, and their own records have the known errors."], "members": [{"member": "HCHO", "note": "1s of O in CH2O, bonded to C, and to Si of the surface", "r²SCAN": 536.28, "HSE06": 536.23, "PBEsol": 536.33}, {"member": "MeCHO", "note": "1s of O in C2H4O, bonded to C, and to Si of the surface", "r²SCAN": 536.11, "HSE06": 536.08, "PBEsol": 536.18}, {"member": "acetone", "note": "1s of O in C3H7O, bonded to C, and to Si of the surface", "r²SCAN": 535.81, "HSE06": 535.78, "PBEsol": 535.88}, {"member": "butanal", "note": "1s of O in C4H8O, bonded to C, and to Si of the surface", "r²SCAN": 536.07, "HSE06": 536.03, "PBEsol": 536.14}, {"member": "benzaldehyde", "note": "1s of O in C7H6O, bonded to C, and to Si of the surface; its sort is unchecked against measurements", "r²SCAN": 536.15, "HSE06": 536.12, "PBEsol": 536.22}], "agreement": {"margin": 0.1, "all methods": {"on_each_member's_sign": {"agree": 5, "disagree": 0}, "on_each_pair's_order": {"agree": 7, "disagree": 0, "too_close_to_tell": 3}}, "HSE06 against r²SCAN": {"on_each_member's_sign": {"agree": 5, "disagree": 0}, "on_each_pair's_order": {"agree": 7, "disagree": 0, "too_close_to_tell": 3}, "mean_difference": -0.036, "mean_absolute_difference_as_percent_of_the_mean_size": 0.0, "mean_absolute_difference_in_changes_between_members_as_percent_of_their_mean_size": 4.9}, "PBEsol against r²SCAN": {"on_each_member's_sign": {"agree": 5, "disagree": 0}, "on_each_pair's_order": {"agree": 7, "disagree": 0, "too_close_to_tell": 3}, "mean_difference": 0.066, "mean_absolute_difference_as_percent_of_the_mean_size": 0.0, "mean_absolute_difference_in_changes_between_members_as_percent_of_their_mean_size": 3.9}}}, {"quantity": "shift of the named atom's line from the free molecule's, in eV", "methods_and_checks": ["Plane-wave PAW DFT in VASP 6.6.1, as the difference of total energies with and without a core hole, corrected on a surface for the hole's periodic images. Each functional takes the same structure, which r²SCAN+rVV10 in our DFT code relaxed, mostly from a learned potential's proposal. Each element's binding energies are tied to one measured line, so the functionals' agreement on their size shows little, and it's their changes between members that test them. The runs have a frozen core, and on our test molecules r²SCAN's 2p shifts of Al, Si, P and S were on average 6 to 7% larger than all-electron PySCF's, by up to 0.6 eV, and some metals' were off by as large a share or more. A small shift whose initial- and final-state parts nearly cancel can be off by a larger one. A member with unlike atoms of an element gives the sort that its note names. Unless the quantity names an element, that atom can be of another element from one member to the next, as the one that binds comes first. Outside metals each face has its own zero, its vacuum level, so a change of binding energy between faces includes that of their potentials, and spectra wouldn't show it as it stands. Members can differ in their site and coverage, and their own records have the known errors."], "members": [{"member": "HCHO", "note": "1s of O in CH2O, bonded to C, and to Si of the surface; counted from free HCHO's O bonded to C", "r²SCAN": -3.17, "HSE06": -3.2, "PBEsol": -3.28}, {"member": "MeCHO", "note": "1s of O in C2H4O, bonded to C, and to Si of the surface; counted from free MeCHO's O bonded to C", "r²SCAN": -2.34, "HSE06": -2.38, "PBEsol": -2.38}, {"member": "acetone", "note": "1s of O in C3H7O, bonded to C, and to Si of the surface; counted from free acetone's O bonded to C", "r²SCAN": -1.97, "HSE06": -2.01, "PBEsol": -2.0}, {"member": "butanal", "note": "1s of O in C4H8O, bonded to C, and to Si of the surface; counted from free butanal's O bonded to C", "r²SCAN": -2.13, "HSE06": -2.17, "PBEsol": -2.15}, {"member": "benzaldehyde", "note": "1s of O in C7H6O, bonded to C, and to Si of the surface; counted from free benzaldehyde's O bonded to C; its sort is unchecked against measurements", "r²SCAN": -1.24, "HSE06": -1.28, "PBEsol": -1.28}], "agreement": {"margin": 0.1, "all methods": {"on_each_member's_sign": {"agree": 5, "disagree": 0}, "on_each_pair's_order": {"agree": 10, "disagree": 0}}, "HSE06 against r²SCAN": {"on_each_member's_sign": {"agree": 5, "disagree": 0}, "on_each_pair's_order": {"agree": 10, "disagree": 0}, "mean_difference": -0.038, "mean_absolute_difference_as_percent_of_the_mean_size": 1.8, "mean_absolute_difference_in_changes_between_members_as_percent_of_their_mean_size": 0.5}, "PBEsol against r²SCAN": {"on_each_member's_sign": {"agree": 5, "disagree": 0}, "on_each_pair's_order": {"agree": 10, "disagree": 0}, "mean_difference": -0.048, "mean_absolute_difference_as_percent_of_the_mean_size": 2.2, "mean_absolute_difference_in_changes_between_members_as_percent_of_their_mean_size": 4.5}}}, {"quantity": "C 1s binding energy from the clean face's vacuum level, in eV", "methods_and_checks": ["Plane-wave PAW DFT in VASP 6.6.1, as the difference of total energies with and without a core hole, corrected on a surface for the hole's periodic images. Each functional takes the same structure, which r²SCAN+rVV10 in our DFT code relaxed, mostly from a learned potential's proposal. Each element's binding energies are tied to one measured line, so the functionals' agreement on their size shows little, and it's their changes between members that test them. The runs have a frozen core, and on our test molecules r²SCAN's 2p shifts of Al, Si, P and S were on average 6 to 7% larger than all-electron PySCF's, by up to 0.6 eV, and some metals' were off by as large a share or more. A small shift whose initial- and final-state parts nearly cancel can be off by a larger one. A member with unlike atoms of an element gives the sort that its note names. Unless the quantity names an element, that atom can be of another element from one member to the next, as the one that binds comes first. Outside metals each face has its own zero, its vacuum level, so a change of binding energy between faces includes that of their potentials, and spectra wouldn't show it as it stands. Members can differ in their site and coverage, and their own records have the known errors."], "members": [{"member": "HCHO", "note": "1s of C in CH2O, bonded to 2 H and O, and to Si of the surface", "r²SCAN": 290.18, "HSE06": 290.23, "PBEsol": 290.16}, {"member": "MeCHO", "note": "1s of C in C2H4O, bonded to H, O and C, and to Si of the surface", "r²SCAN": 290.21, "HSE06": 290.28, "PBEsol": 290.23}, {"member": "acetone", "note": "1s of C in C3H7O, bonded to H, O and 2 C", "r²SCAN": 290.64, "HSE06": 290.7, "PBEsol": 290.62}, {"member": "butanal", "note": "1s of C in C4H8O, bonded to H, O and C, and to Si of the surface", "r²SCAN": 290.0, "HSE06": 290.08, "PBEsol": 290.02}, {"member": "benzaldehyde", "note": "1s of C in C7H6O, bonded to H, O and C, and to Si of the surface; its sort is unchecked against measurements", "r²SCAN": 290.17, "HSE06": 290.25, "PBEsol": 290.19}], "agreement": {"margin": 0.1, "all methods": {"on_each_member's_sign": {"agree": 5, "disagree": 0}, "on_each_pair's_order": {"agree": 7, "disagree": 0, "too_close_to_tell": 3}}, "HSE06 against r²SCAN": {"on_each_member's_sign": {"agree": 5, "disagree": 0}, "on_each_pair's_order": {"agree": 7, "disagree": 0, "too_close_to_tell": 3}, "mean_difference": 0.068, "mean_absolute_difference_as_percent_of_the_mean_size": 0.0, "mean_absolute_difference_in_changes_between_members_as_percent_of_their_mean_size": 6.1}, "PBEsol against r²SCAN": {"on_each_member's_sign": {"agree": 5, "disagree": 0}, "on_each_pair's_order": {"agree": 7, "disagree": 0, "too_close_to_tell": 3}, "mean_difference": 0.004, "mean_absolute_difference_as_percent_of_the_mean_size": 0.0, "mean_absolute_difference_in_changes_between_members_as_percent_of_their_mean_size": 9.1}}}, {"quantity": "shift from the substrate's own line, of a surface atom that the species has changed, in eV", "methods_and_checks": ["Plane-wave PAW DFT in VASP 6.6.1, as the difference of total energies with and without a core hole, corrected on a surface for the hole's periodic images. Each functional takes the same structure, which r²SCAN+rVV10 in our DFT code relaxed, mostly from a learned potential's proposal. Each element's binding energies are tied to one measured line, so the functionals' agreement on their size shows little, and it's their changes between members that test them. The runs have a frozen core, and on our test molecules r²SCAN's 2p shifts of Al, Si, P and S were on average 6 to 7% larger than all-electron PySCF's, by up to 0.6 eV, and some metals' were off by as large a share or more. A small shift whose initial- and final-state parts nearly cancel can be off by a larger one. A member with unlike atoms of an element gives the sort that its note names. Unless the quantity names an element, that atom can be of another element from one member to the next, as the one that binds comes first. Outside metals each face has its own zero, its vacuum level, so a change of binding energy between faces includes that of their potentials, and spectra wouldn't show it as it stands. Members can differ in their site and coverage, and their own records have the known errors."], "members": [{"member": "HCHO", "note": "2p3/2 of surface Si bonded to O and 2 Si, and to O of the species", "r²SCAN": 1.69, "HSE06": 1.66, "PBEsol": 1.5}, {"member": "MeCHO", "note": "2p3/2 of surface Si bonded to O and 2 Si, and to O of the species", "r²SCAN": 1.64, "HSE06": 1.62, "PBEsol": 1.46}, {"member": "acetone", "note": "2p3/2 of surface Si bonded to 3 Si, and to O of the species", "r²SCAN": 0.74, "HSE06": 0.74, "PBEsol": 0.65}, {"member": "butanal", "note": "2p3/2 of surface Si bonded to O and 2 Si, and to O of the species", "r²SCAN": 1.62, "HSE06": 1.59, "PBEsol": 1.43}, {"member": "benzaldehyde", "note": "2p3/2 of surface Si bonded to O and 2 Si, and to O of the species; its sort is unchecked against measurements", "r²SCAN": 1.66, "HSE06": 1.64, "PBEsol": 1.47}], "agreement": {"margin": 0.1, "all methods": {"on_each_member's_sign": {"agree": 5, "disagree": 0}, "on_each_pair's_order": {"agree": 4, "disagree": 0, "too_close_to_tell": 6}}, "HSE06 against r²SCAN": {"on_each_member's_sign": {"agree": 5, "disagree": 0}, "on_each_pair's_order": {"agree": 4, "disagree": 0, "too_close_to_tell": 6}, "mean_difference": -0.02, "mean_absolute_difference_as_percent_of_the_mean_size": 1.4, "mean_absolute_difference_in_changes_between_members_as_percent_of_their_mean_size": 3.6}, "PBEsol against r²SCAN": {"on_each_member's_sign": {"agree": 5, "disagree": 0}, "on_each_pair's_order": {"agree": 4, "disagree": 0, "too_close_to_tell": 6}, "mean_difference": -0.168, "mean_absolute_difference_as_percent_of_the_mean_size": 11.4, "mean_absolute_difference_in_changes_between_members_as_percent_of_their_mean_size": 10.8}}}]}